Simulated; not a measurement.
{"molecule": "TiOBr", "what": "How bromooxotitanium ionises, takes up an electron and breaks into ions, in the gas", "formula": "BrOTi", "about": "Each species is calculated as one molecule in vacuum, in its lowest form found. Molecules are chosen to fill series, and some have never been made.", "series": ["The ions of MOBr, in the gas", "The ions of Ti(O)X, in the gas", "The ions of TiOBrₙ, in the gas", "Ions by the loss of O from MOBr, in the gas", "Ions by the loss of O from Ti(O)X, in the gas", "Ions by the loss of O from TiOBrₙ, in the gas", "Ions by the loss of Br from MOBr, in the gas", "Ions by the loss of X from Ti(O)X, in the gas"], "method": {"program": "PySCF 2.15.1, with density fitting. Our own code converges most of its orbitals, by direct minimisation, moves the atoms, and does some of its sums in a faster order.", "structures": "Relaxed in ωB97X-D3(BJ) and def2-TZVP (def2-SVP on C and H past 12 atoms), with core potentials beyond Kr, and with diffuse s and p functions for an anion. Differences of its forces gave the harmonic vibrations. Hirshfeld's charges and spins rest on spherical, spin-restricted Hartree–Fock atoms in their ground configurations, with fractional fillings.", "search": "A neutral's shapes, conformers and spins were searched with the learned potential OrbMol-v2, and then with DFT. Each ion was relaxed in its likely spins, first in def2-SVP, from the neutral's structure, from forms that the potential proposed and, with up to 8 atoms, from stretched and bent ones. It's the lowest form that any start reached, even if its bonds changed. Other isomers weren't searched for, and may lie lower.", "energies": "Differences of single points on those structures, with all electrons and scalar relativity (X2C), in x2c-TZVPPall with diffuse s, p and d functions (on H, x2c-TZVPall with a diffuse s). Each electronic state is the lowest found in ωB97X-D3(BJ), and the other methods start from it. Open shells are unrestricted, and so is a singlet where that was found to lower it. The main method is ωB97M-V, whose VV10 term is added after convergence, and B2GP-PLYP is a double hybrid. Each species has the spin that is lowest in ωB97M-V, unless all three other functionals put another lower. PBE0, and r²SCAN more so, tend to spread a hole or an extra electron too widely, which makes such ions too stable. An anion counts only if it holds its electron, in ωB97M-V and at its own structure, since the energy of one that doesn't depends on the basis.", "CCSD(T)": "On BHandHLYP's determinant of the same state, in x2c-QZVPPall with diffuse s to f functions (on H, x2c-TZVPPall with diffuse s and p). The empty orbitals are cut to the natural ones with fillings over about 10⁻⁴, and MP2 adds the rest. The valence is correlated, with the outer core of groups 1 to 12 and the filled d shell of groups 13 and 14. It isn't extrapolated to a complete basis.", "shared_terms": "Every method's value includes the same spin–orbit shift, from two-component X2C with Boettger's screening, in a split-valence basis, with 30% exact and 70% non-collinear Slater exchange, whose spin part is scaled where a transition metal's spin would otherwise change. In tests that scaling itself lowered a state by up to 0.14 eV (2% of an ionisation energy), and which states had it isn't recorded. The shift can also miss much of a degenerate level's lowering, which matters most in small radicals of heavy metals. Adiabatic values and thresholds are for 0 K, with the same unscaled zero-point energies. Vertical ones have none. An affinity is positive where the anion lies below the neutral.", "neutrals_whose_search_was_refined_in_PBE0-D3(BJ)_in_dft": ["TiBr"]}, "checks_against_measurements": ["On 24 measured vertical ionisation energies of transition metals' compounds (d⁰ and d¹⁰ halides and oxides, metallocenes and two carbonyls), ωB97M-V is off by a mean of 0.22 eV (2.3%), which passes the limit of 5% that was set beforehand, as do its trends. It had no case like this one, so this counts as unchecked.", "On 23 measured adiabatic ionisation energies of transition metals' compounds (small oxides, carbonyls, Cp compounds and three monofluorides), ωB97M-V is off by a mean of 0.22 eV (2.9%), which passes the limit of 5% that was set beforehand, as do its trends. It had no case like this one, so this counts as unchecked.", "On 36 measured adiabatic electron affinities of transition metals' compounds (mostly oxides and carbonyls, with only two halides), ωB97M-V is off by a mean of 0.20 eV (9.8%), which passes the limit of 12% that was set beforehand, as do its trends. It had no case like this one, so this counts as unchecked.", "On 14 measured vertical detachment energies (two thirds of them of metal halides' closed-shell anions), ωB97M-V is off by a mean of 0.13 eV (2.7%), but that is too few to judge. It gave no value for 1 more. Its mean signed error is -2.0%, and its largest is 0.22 eV. Its differences between related molecules are 17% off, and 5 of the 5 that are clearly not zero have the right sign. The other methods' mean errors are PBE0-D3(BJ) 11.1% on 14, r²SCAN-D4 15.0% on 14, B2GP-PLYP-D3(BJ) 5.4% on 14, CCSD(T) 1.2% on 14.", "On 16 measured thresholds of dissociative ionisation (of halomethanes, three hydrides and three carbonyls), ωB97M-V is off by a mean of 0.25 eV (2.1%), which passes the limit of 3% that was set beforehand, as do its trends. It had no case like this one, so this counts as unchecked.", "Vertical affinities and the other thresholds have no check of their own."], "check_of_the_search": "120 of these molecules, of up to 25 atoms, were drawn at random and calculated again from other starts, with twice the search. Of 63 main-group ones, 59 kept their ionisation energies and adiabatic affinity within 0.05 eV (about 0.5% of an ionisation energy), and in 1 a value changed by over 0.2 eV or only one search found the ion. Of 57 with a transition metal, 54 kept their ionisation energies and adiabatic affinity within 0.05 eV (about 0.5% of an ionisation energy), and in none a value changed by over 0.2 eV or only one search found the ion.", "check_in_a_second_code": "Psi4 1.11 repeated ωB97M-V's single points for 56 small molecules drawn at random, from its own first guess and with no search for the electronic state. Of 99 adiabatic ionisation energies and affinities, 88 agree within 0.02 eV (about 0.2% of an ionisation energy, or 1% of an affinity), and 9 differ by over 0.1 eV. In 8 of those Psi4's total energies are the higher, as they would be if it stopped in a higher state. The median difference is 0.3 meV. ", "doubts": ["Some of these results are doubtful; see the notes after them."], "ionisation": {"vertical_ionisation_energy": {"eV": {"ωB97M-V": 8.77, "PBE0-D3(BJ)": 8.63, "r²SCAN-D4": 8.33, "B2GP-PLYP-D3(BJ)": 8.19, "CCSD(T)": 8.29}, "agreement": "They agree on its sign, and span 0.58 eV (7% of ωB97M-V's).", "of_which_eV": {"spin–orbit": -0.01}}, "adiabatic_ionisation_energy": {"eV": {"ωB97M-V": 8.16, "PBE0-D3(BJ)": 8.02, "r²SCAN-D4": 7.77, "B2GP-PLYP-D3(BJ)": 7.73, "CCSD(T)": 7.8}, "agreement": "They agree on its sign, and span 0.43 eV (5% of ωB97M-V's).", "of_which_eV": {"zero-point": 0.02, "spin–orbit": 0.0}}, "the_ion's_relaxation_from_the_neutral's_structure_in_ωB97M-V_eV": -0.63, "the_orbital_that_is_emptied_in_ωB97M-V": {"percent_on": {"Ti 3d": 88, "Br 4p": 4, "beyond the free atoms' filled and partly filled shells": 6}, "rms_radius_Å": 1.1, "without_that_electron_it_is_a": "singlet"}}, "attachment": {"vertical_electron_affinity": {"eV": {"ωB97M-V": 1.34, "PBE0-D3(BJ)": 1.49, "r²SCAN-D4": 1.53, "B2GP-PLYP-D3(BJ)": 1.36, "CCSD(T)": 1.44}, "agreement": "They agree on its sign, and span 0.19 eV (14% of ωB97M-V's).", "of_which_eV": {"spin–orbit": 0.0}}, "adiabatic_electron_affinity": {"eV": {"ωB97M-V": 1.47, "PBE0-D3(BJ)": 1.6, "r²SCAN-D4": 1.67, "B2GP-PLYP-D3(BJ)": 1.49, "CCSD(T)": 1.59}, "agreement": "They agree on its sign, and span 0.20 eV (14% of ωB97M-V's).", "of_which_eV": {"zero-point": 0.01, "spin–orbit": 0.0}}, "anion's_vertical_detachment_energy": {"eV": {"ωB97M-V": 1.57, "PBE0-D3(BJ)": 1.69, "r²SCAN-D4": 1.71, "B2GP-PLYP-D3(BJ)": 1.54, "CCSD(T)": 1.62}, "agreement": "They agree on its sign, and span 0.17 eV (11% of ωB97M-V's).", "of_which_eV": {"spin–orbit": 0.0}}, "the_ion's_relaxation_from_the_neutral's_structure_in_ωB97M-V_eV": -0.12, "the_extra_electron's_orbital_in_the_relaxed_anion_in_ωB97M-V": {"percent_on": {"Ti 4s": 59, "Ti 3d": 18, "beyond the free atoms' filled and partly filled shells": 17}, "rms_radius_Å": 2.1, "without_that_electron_it_is_a": "doublet"}}, "breaking": {"a_threshold_is": "The least energy that an electron has to bring, for two parts at rest in their lowest forms. An ion can appear later than that, since no barrier or rate of breaking is calculated, and attachment happens only at the molecule's resonances, which aren't calculated either. A negative threshold means that the step gives out energy. To break a bond into neutrals or an ion pair, an electron usually has to excite the molecule first, which can take several eV more than the energy given. Only the breaks that are listed were calculated, and another, such as one within a ligand or the loss of H2 or HX, may need less.", "breaks": [{"parts": [{"species": "TiBr", "name": "titanium monobromide", "spins": {"TiBr": "quartet", "TiBr⁺": "triplet", "TiBr⁻": "triplet"}, "in_ωB97M-V_eV": {"adiabatic ionisation energy": 6.9, "adiabatic electron affinity": 1.23}}, {"species": "O", "name": "oxygen atom", "spins": {"O": "triplet", "O⁺": "quartet", "O⁻": "doublet"}, "in_ωB97M-V_eV": {"adiabatic ionisation energy": 13.79, "adiabatic electron affinity": 1.47}}], "thresholds": [{"bond dissociation energy at 0 K": "TiOBr → TiBr + O", "eV": {"ωB97M-V": 6.91, "PBE0-D3(BJ)": 6.77, "r²SCAN-D4": 7.08, "B2GP-PLYP-D3(BJ)": 7.2, "CCSD(T)": 7.26}, "agreement": "They agree on its sign, and span 0.49 eV (7% of ωB97M-V's).", "of_which_eV": {"zero-point": -0.07, "spin–orbit": 0.0}}, {"dissociative ionisation": "e⁻ + TiOBr → TiBr⁺ + O + 2 e⁻", "eV": {"ωB97M-V": 13.81, "PBE0-D3(BJ)": 13.8, "r²SCAN-D4": 14.12, "B2GP-PLYP-D3(BJ)": 14.13, "CCSD(T)": 14.25}, "agreement": "They agree on its sign, and span 0.45 eV (3% of ωB97M-V's).", "of_which_eV": {"zero-point": -0.07, "spin–orbit": 0.0}, "dissociation_energy_of_TiOBr⁺_into_these_in_ωB97M-V_eV": 5.65}, {"dissociative ionisation": "e⁻ + TiOBr → TiBr + O⁺ + 2 e⁻", "eV": {"ωB97M-V": 20.7, "PBE0-D3(BJ)": 20.6, "r²SCAN-D4": 20.77, "B2GP-PLYP-D3(BJ)": 20.85, "CCSD(T)": 20.77}, "agreement": "They agree on its sign, and span 0.25 eV (1% of ωB97M-V's).", "of_which_eV": {"zero-point": -0.07, "spin–orbit": 0.0}, "dissociation_energy_of_TiOBr⁺_into_these_in_ωB97M-V_eV": 12.54}, {"dissociative attachment": "e⁻ + TiOBr → TiBr⁻ + O", "eV": {"ωB97M-V": 5.68, "PBE0-D3(BJ)": 5.74, "r²SCAN-D4": 6.15, "B2GP-PLYP-D3(BJ)": 6.0, "CCSD(T)": 5.91}, "agreement": "They agree on its sign, and span 0.47 eV (8% of ωB97M-V's).", "of_which_eV": {"zero-point": -0.08, "spin–orbit": 0.0}, "dissociation_energy_of_TiOBr⁻_into_these_in_ωB97M-V_eV": 7.15}, {"dissociative attachment": "e⁻ + TiOBr → TiBr + O⁻", "eV": {"ωB97M-V": 5.44, "PBE0-D3(BJ)": 5.41, "r²SCAN-D4": 5.59, "B2GP-PLYP-D3(BJ)": 5.82, "CCSD(T)": 5.87}, "agreement": "They agree on its sign, and span 0.46 eV (8% of ωB97M-V's).", "of_which_eV": {"zero-point": -0.07, "spin–orbit": 0.0}, "dissociation_energy_of_TiOBr⁻_into_these_in_ωB97M-V_eV": 6.91}, {"ion pair": "e⁻ + TiOBr → TiBr⁺ + O⁻ + e⁻", "eV": {"ωB97M-V": 12.34, "PBE0-D3(BJ)": 12.43, "r²SCAN-D4": 12.63, "B2GP-PLYP-D3(BJ)": 12.75, "CCSD(T)": 12.85}, "agreement": "They agree on its sign, and span 0.51 eV (4% of ωB97M-V's).", "of_which_eV": {"zero-point": -0.07, "spin–orbit": 0.0}}]}, {"parts": [{"species": "TiO", "name": "titanium monoxide", "spins": {"TiO": "triplet", "TiO⁺": "doublet", "TiO⁻": "doublet"}, "in_ωB97M-V_eV": {"adiabatic ionisation energy": 6.77, "adiabatic electron affinity": 1.22}}, {"species": "Br", "name": "bromine atom", "spins": {"Br": "doublet", "Br⁺": "triplet", "Br⁻": "singlet"}, "in_ωB97M-V_eV": {"adiabatic ionisation energy": 11.71, "adiabatic electron affinity": 3.23}}], "thresholds": [{"bond dissociation energy at 0 K": "TiOBr → TiO + Br", "eV": {"ωB97M-V": 4.01, "PBE0-D3(BJ)": 3.93, "r²SCAN-D4": 3.96, "B2GP-PLYP-D3(BJ)": 4.0, "CCSD(T)": 4.02}, "agreement": "They agree on its sign, and span 0.09 eV (2% of ωB97M-V's).", "of_which_eV": {"zero-point": -0.02, "spin–orbit": -0.15}}, {"dissociative ionisation": "e⁻ + TiOBr → TiO⁺ + Br + 2 e⁻", "eV": {"ωB97M-V": 10.79, "PBE0-D3(BJ)": 10.89, "r²SCAN-D4": 10.98, "B2GP-PLYP-D3(BJ)": 10.81, "CCSD(T)": 10.87}, "agreement": "They agree on its sign, and span 0.19 eV (2% of ωB97M-V's).", "of_which_eV": {"zero-point": -0.02, "spin–orbit": -0.15}, "dissociation_energy_of_TiOBr⁺_into_these_in_ωB97M-V_eV": 2.63}, {"dissociative ionisation": "e⁻ + TiOBr → TiO + Br⁺ + 2 e⁻", "eV": {"ωB97M-V": 15.72, "PBE0-D3(BJ)": 15.68, "r²SCAN-D4": 15.77, "B2GP-PLYP-D3(BJ)": 15.67, "CCSD(T)": 15.69}, "agreement": "They agree on its sign, and span 0.10 eV (1% of ωB97M-V's).", "of_which_eV": {"zero-point": -0.02, "spin–orbit": -0.2}, "dissociation_energy_of_TiOBr⁺_into_these_in_ωB97M-V_eV": 7.56}, {"dissociative attachment": "e⁻ + TiOBr → TiO⁻ + Br", "eV": {"ωB97M-V": 2.79, "PBE0-D3(BJ)": 2.89, "r²SCAN-D4": 3.03, "B2GP-PLYP-D3(BJ)": 2.9, "CCSD(T)": 2.7}, "agreement": "They agree on its sign, and span 0.33 eV (12% of ωB97M-V's).", "of_which_eV": {"zero-point": -0.03, "spin–orbit": -0.15}, "dissociation_energy_of_TiOBr⁻_into_these_in_ωB97M-V_eV": 4.26}, {"dissociative attachment": "e⁻ + TiOBr → TiO + Br⁻", "eV": {"ωB97M-V": 0.78, "PBE0-D3(BJ)": 0.67, "r²SCAN-D4": 0.63, "B2GP-PLYP-D3(BJ)": 0.77, "CCSD(T)": 0.75}, "agreement": "They agree on its sign, and span 0.15 eV (19% of ωB97M-V's).", "of_which_eV": {"zero-point": -0.02, "spin–orbit": 0.0}, "dissociation_energy_of_TiOBr⁻_into_these_in_ωB97M-V_eV": 2.25}, {"ion pair": "e⁻ + TiOBr → TiO⁺ + Br⁻ + e⁻", "eV": {"ωB97M-V": 7.55, "PBE0-D3(BJ)": 7.63, "r²SCAN-D4": 7.65, "B2GP-PLYP-D3(BJ)": 7.57, "CCSD(T)": 7.61}, "agreement": "They agree on its sign, and span 0.10 eV (1% of ωB97M-V's).", "of_which_eV": {"zero-point": -0.02, "spin–orbit": 0.0}}]}], "notes": ["In ωB97M-V the lowest dissociative ionisation here is e⁻ + TiOBr → TiO⁺ + Br + 2 e⁻, at 10.79 eV. It's the lowest in the other methods too.", "In ωB97M-V the lowest dissociative attachment here is e⁻ + TiOBr → TiO + Br⁻, at 0.78 eV. It's the lowest in the other methods too."]}, "structures": [{"species": "TiOBr", "spin": "doublet", "⟨S²⟩_in_ωB97M-V": 0.76, "starts_relaxed": {"by the learned potential": 8, "by DFT": 5}, "in_ωB97X-D3(BJ)": {"parts": [{"part": "Ti", "count": 1, "Hirshfeld_charge_e": 0.73, "Hirshfeld_spin": 1.04}, {"part": "O", "count": 1, "distances_Å": {"Ti–O": 1.605}, "Hirshfeld_charge_e": -0.44, "Hirshfeld_spin": -0.05}, {"part": "Br", "count": 1, "distances_Å": {"Ti–Br": 2.452}, "Hirshfeld_charge_e": -0.28, "Hirshfeld_spin": 0.01}], "angles_degrees": {"Br–Ti–O": [138]}, "zero_point_energy_eV": 0.092, "harmonic_wavenumbers_cm⁻¹": "93 311 1081", "atoms_Å": "Ti 0.000 0.000 0.000; O -0.527 -1.516 -0.047; Br 1.858 1.264 0.982"}}, {"species": "TiOBr⁺", "spin": "singlet", "spins_relaxed": ["singlet", "triplet"], "starts_relaxed": {"by the learned potential": 24, "by DFT": 9}, "in_ωB97X-D3(BJ)": {"parts": [{"part": "Ti", "count": 1, "Hirshfeld_charge_e": 1.16}, {"part": "O", "count": 1, "distances_Å": {"Ti–O": 1.544}, "Hirshfeld_charge_e": -0.22}, {"part": "Br", "count": 1, "distances_Å": {"Ti–Br": 2.271}, "Hirshfeld_charge_e": 0.07}], "angles_degrees": {"Br–Ti–O": [110]}, "zero_point_energy_eV": 0.114, "harmonic_wavenumbers_cm⁻¹": "210 426 1197", "atoms_Å": "Ti 0.000 0.000 0.000; O -0.108 -1.527 0.198; Br 1.882 0.777 1.006"}}, {"species": "TiOBr⁻", "spin": "triplet", "⟨S²⟩_in_ωB97M-V": 2.01, "spins_relaxed": ["singlet", "triplet"], "electronic_energies_of_other_low_spins_over_this_one_eV": {"singlet": {"ωB97M-V": 0.13, "PBE0-D3(BJ)": 0.2, "r²SCAN-D4": 0.22, "B2GP-PLYP-D3(BJ)": 0.17, "note": "This is a mixture of spins (⟨S²⟩ is 0.92 in ωB97M-V), so the pure singlet's gap may differ much. It's probably about twice as large."}}, "starts_relaxed": {"by the learned potential": 40, "by DFT": 16}, "in_ωB97X-D3(BJ)": {"parts": [{"part": "Ti", "count": 1, "Hirshfeld_charge_e": -0.02, "Hirshfeld_spin": 1.99}, {"part": "O", "count": 1, "distances_Å": {"Ti–O": 1.643}, "Hirshfeld_charge_e": -0.55, "Hirshfeld_spin": -0.04}, {"part": "Br", "count": 1, "distances_Å": {"Ti–Br": 2.54}, "Hirshfeld_charge_e": -0.43, "Hirshfeld_spin": 0.05}], "angles_degrees": {"Br–Ti–O": [128]}, "zero_point_energy_eV": 0.084, "harmonic_wavenumbers_cm⁻¹": "126 256 979", "atoms_Å": "Ti 0.000 0.000 0.000; O -0.397 -1.595 0.017; Br 2.006 1.110 1.093"}}], "notes_on_the_results": {"doubts": ["ωB97M-V is 0.51 eV from CCSD(T) for e⁻ + TiOBr → TiBr⁺ + O⁻ + e⁻ (and over 0.35 eV for the adiabatic ionisation energy, the vertical ionisation energy and 3 more thresholds), so the main value is unsure.", "CCSD(T) is unsure, since its triples move it by 0.86 eV for e⁻ + TiOBr → TiBr + O⁺ + 2 e⁻ (and over 0.6 eV for 5 more thresholds).", "In r²SCAN-D4, TiBr⁺ slid away from the electronic state that it started in.", "In r²SCAN-D4, TiOBr at the anion's structure slid away from the electronic state that it started in."]}, "run_times": ["search over shapes, conformers and spins, with the learned potential OrbMol-v2, 2 runs (2 to 3 atoms): 12 to 13 s each on 4 vCPUs (AMD EPYC).", "ωB97X-D3(BJ) relaxations of a neutral species, with its vibrations, and its single points in four functionals and with spin–orbit coupling, and its ions at that structure, its Hartree–Fock orbitals and its dipole in small fields, in PySCF, 5 runs (1 to 3 atoms): 18 to 481 s each on 4 vCPUs (AMD EPYC).", "CCSD(T) in a quadruple-zeta basis, in PySCF, 3 runs (3 atoms): 57 to 347 s each on 8 vCPUs (AMD EPYC, Intel Xeon).", "search over the ions' shapes, conformers and spins, with the learned potential OrbMol-v2 (3 atoms): 22 s on 4 vCPUs (AMD EPYC).", "ωB97X-D3(BJ) relaxations of a cation, with its vibrations, and its single points in four functionals and with spin–orbit coupling, in PySCF, 5 runs (1 to 3 atoms): 7 to 308 s each on 4 vCPUs (AMD EPYC).", "ωB97X-D3(BJ) relaxations of an anion, with its vibrations, and its single points in four functionals and with spin–orbit coupling, in PySCF, 5 runs (1 to 3 atoms): 10 to 543 s each on 4 vCPUs (AMD EPYC).", "CCSD(T) in a quadruple-zeta basis, in PySCF, 12 runs (1 to 2 atoms): 5 to 191 s each on 4 vCPUs (AMD EPYC)."]}